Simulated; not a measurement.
{"formula": "Ti5Si3", "space_group": "P6_3/mcm", "property": "Raman spectrum", "method": {"name": "harmonic modes at Γ, from force constants by perturbation theory in r²SCAN", "program": "The DFT code, with our own scripts for the modes and their symmetries", "known_error": "In our tests on 8 metals, half of 23 measured Raman lines were met within 2.1%, but three were 13 to 15% off."}, "notes": ["The lines' areas aren't calculated.", "The k-points can move a metal's low modes far: in our tests a denser mesh raised one by half in one metal, and made a large imaginary one real in another."], "caution": "Some of these results are doubtful; see the notes after them.", "values": {"lines_allowed_by_symmetry": 10, "strongest_line_cm-1": null, "strongest_line_percent_of_area": null, "strongest_line_efficiency_1e-9_per_cm_per_sr": null, "total_efficiency_1e-9_per_cm_per_sr": null, "lines": [{"frequency_cm-1": 105, "symmetry": "E1g", "kinetic_energy_and_motion": "Ti 57%, Si 43%"}, {"frequency_cm-1": 204, "symmetry": "A1g", "kinetic_energy_and_motion": "Ti 85%, Si 15%"}, {"frequency_cm-1": 208, "symmetry": "E2g", "kinetic_energy_and_motion": "Ti 76%, Si 24%"}, {"frequency_cm-1": 232, "symmetry": "E1g", "kinetic_energy_and_motion": "Ti 87%"}, {"frequency_cm-1": 256, "symmetry": "E2g", "kinetic_energy_and_motion": "Ti 90%"}, {"frequency_cm-1": 345, "symmetry": "A1g", "kinetic_energy_and_motion": "Si 85%, Ti 15%; stretches Ti–Si"}, {"frequency_cm-1": 347, "symmetry": "E1g", "kinetic_energy_and_motion": "Ti 56%, Si 44%; stretches Ti–Si"}, {"frequency_cm-1": 381, "symmetry": "E2g", "kinetic_energy_and_motion": "Si 71%, Ti 29%; stretches Ti–Si"}, {"frequency_cm-1": 402, "symmetry": "E2g", "kinetic_energy_and_motion": "Si 83%, Ti 17%; stretches Ti–Si"}], "other_lines_cm-1": [179], "optical_modes_by_where_symmetry_allows_them": {"Raman": "2A1g + 3E1g + 5E2g", "infrared": "2A2u + 4E1u", "neither Raman nor infrared": "3A2g + B1g + 3B1u + 2B2g + 2B2u + 3E2u"}}, "structure": {"cell": {"a": 7.446, "c": 5.109}, "sites": [["Ti", "4d", "1/3", "2/3", 0], ["Ti", "6g", 0.2505, 0, 0.25], ["Si", "6g", 0.608, 0, 0.25]], "relaxed_in": "r²SCAN", "starting_structure": "a measured one from the Crystallography Open Database"}, "ground_state": {"method": "r²SCAN", "program": "dft", "energy_above_hull_meV_per_atom": 0, "magnetic_order": "none"}, "notes_on_the_results": {"notes": ["Of the 10 lines, 9 are described in full.", "In r²SCAN the crystal has no gap, so any laser would be in resonance.", "A separate calculation of its harmonic spectrum, by frozen waves, found no imaginary mode at its own wavevectors."]}, "run_times": {"this_property": ["r²SCAN DFPT Γ-point phonons with their ground state (16 atoms, 490 k-points): 20 min on 16 vCPUs (Intel Xeon)."]}}